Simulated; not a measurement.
{"formula": "MgMn5Ti(PO4)6", "space_group": "P1", "property": "magnetic ground state among collinear orders", "method": {"name": "r²SCAN+U (U = 1.7 eV on Mn and 1.4 eV on Ti)", "program": "dft", "known_error": "On oxides and halides with a U in our tests, it told rightly whether a magnet has a net moment or is an antiferromagnet in 158 of 184, missed measured ordered moments by 0.3 μB on average, and gave an order to 10 of 11 that really have none. Its competing phases and elements may have used any of our builds. Put on one zero, their energies agreed within 0.13 meV per atom in nine of ten, but about one magnetic run in fifty ended in another state."}, "notes": ["The moments are spins alone, and a site's is that within a sphere whose radius is about 0.4 of its atom's shortest bond.", "A label such as Mn1 counts that element's sites, in the structure's order.", "In our tests on oxides of divalent Mn or Ni, the gap in r²SCAN with a U was mostly too narrow, by up to 1.8 eV."], "caution": "Some of these results are doubtful; see the notes after them.", "values": {"magnetic_order": "ferrimagnetic", "kind_of_order_is_decided_in_this_method": false, "net_moment_μB_per_formula_unit": 13.0, "magnetisation_T": 0.33, "site_moments_μB": {"Mn1": 4.06, "Mn2": 4.21, "Mn3": 3.34, "Mn4": -4.24, "Mn5": 3.33, "O1": 0.05, "O3": 0.03, "O15": 0.03}, "list_of_orders": [{"order": "the ground state's order (spins opposed in all of the Mn3–Mn4 pairs at 3.01 Å, all of the Mn1–Mn4 pairs at 3.21 Å, none of the Mn2–Mn5 pairs at 3.25 Å and none of the Mn1–Mn5 pairs at 4.11 Å)", "energy_meV_per_magnetic_atom": -1.0}, {"order": "spins opposed in none of the Mn3–Mn4 pairs at 3.01 Å, all of the Mn1–Mn4 pairs at 3.21 Å, none of the Mn2–Mn5 pairs at 3.25 Å and all of the Mn1–Mn5 pairs at 4.11 Å", "energy_meV_per_magnetic_atom": -0.8}, {"order": "parallel spins", "energy_meV_per_magnetic_atom": 0}]}, "structure": {"cell": {"a": 8.461, "b": 8.688, "c": 8.696, "alpha": 60.55, "beta": 59.08, "gamma": 62.25}, "sites": [["Mg", "1a", 0.0022, 0.002, -0.0014], ["Mn", "1a", 0.2102, 0.9625, 0.2299], ["Mn", "1a", 0.262, 0.5867, 0.8907], ["Mn", "1a", 0.3214, 0.2861, 0.4979], ["Mn", "1a", 0.7524, 0.138, 0.3749], ["Mn", "1a", 0.8007, 0.7804, 0.0148], ["Ti", "1a", 0.6885, 0.4967, 0.7118], ["P", "1a", 0.0043, 0.3936, 0.8866], ["P", "1a", -0.0075, 0.1019, 0.6124], ["P", "1a", 0.4872, 0.8823, 0.822], ["P", "1a", 0.4916, 0.5834, 0.4236], ["P", "1a", 0.5236, 0.1782, 0.1189], ["P", "1a", 1.0024, 0.6789, 0.3076], ["O", "1a", 0.0265, 0.5273, 0.9358], ["O", "1a", -0.0128, 0.919, 0.7864], ["O", "1a", 0.1817, 0.53, 0.3277], ["O", "1a", 0.1893, 0.3302, 0.7326], ["O", "1a", 0.1817, 0.1285, 0.5609], ["O", "1a", 0.2799, 0.9434, 0.9565], ["O", "1a", 0.3032, 0.7202, 0.4143], ["O", "1a", 0.3598, 0.1218, 0.1617], ["O", "1a", 0.4916, 0.7155, 0.7938], ["O", "1a", 0.492, 0.5454, 0.6192], ["O", "1a", 0.5097, 0.3722, 0.961], ["O", "1a", 0.5195, 0.3938, 0.4229], ["O", "1a", 0.539, 0.0322, 0.6307], ["O", "1a", 0.5165, 0.2004, 0.2887], ["O", "1a", 0.6268, 0.8231, 0.9163], ["O", "1a", 0.6687, 0.6441, 0.2611], ["O", "1a", 0.7209, 0.0407, 0.0596], ["O", "1a", 0.8198, 0.629, 0.4656], ["O", "1a", 0.8381, 0.4929, 0.8138], ["O", "1a", 0.8265, 0.2626, 0.6781], ["O", "1a", 0.9767, 0.8748, 0.29], ["O", "1a", 0.9743, 0.0907, 0.4532], ["O", "1a", 0.9526, 0.2241, 0.062], ["O", "1a", 1.0101, 0.7168, 0.1053]], "relaxed_in": "r²SCAN+U (U = 1.7 eV on Mn and 1.4 eV on Ti)", "starting_structure": "a calculated one from the Materials Project"}, "ground_state": {"method": "r²SCAN+U", "program": "dft", "energy_above_hull_meV_per_atom": 43}, "notes_on_the_results": {"notes": ["By their coarse meshes of k-points, the list's energies can be several meV off.", "The crystal's relaxation moved far from the starting structure.", "The magnetic order is undecided, since the lowest states are too close to rank with confidence. One of them has a net moment of 23.0 μB per formula unit, and the values are for another. Spins are opposed in all of the Mn3–Mn4 pairs at 3.01 Å and in all of the Mn1–Mn4 pairs at 3.21 Å.", "This is the lowest state found from 44 collinear starts. The list's distances and energies, per Mn, are from rougher runs with fewer k-points, on the structure relaxed from parallel spins. With the full k-points, and relaxed only where that promised a gain, this state lies 1.0 meV per Mn below parallel spins. Relaxing this order promised next to no gain, so its structure is the one to which the parallel start relaxed. In the rougher runs, an opposed order at +1.5 meV per Mn has a gap in r²SCAN+U that is 0.12 eV wider than parallel spins'. The list leaves out further states, from +0.4 up.", "The electrons with a U may settle in several states, and this is the lowest that a search found in this cell."]}}